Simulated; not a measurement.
{"formula": "MnS", "space_group": "F-43m", "property": "the electronic and static permittivities, Born charges and optical vibrations at Γ", "method": {"name": "the dielectric response, starting from the crystal as relaxed in PBE+D3", "program": "our DFT code", "run_in": "PBE+D3", "as_run": ["Our DFT code calculated the response to a field and the vibrations at Γ by perturbation theory in PBE+D3, for the relaxed crystal, in its magnetic order and averaged over that order's domains."], "by_quantity": ["birefringence: PBE+D3, of the electrons alone, at long wavelengths; in size", "refractive index: PBE+D3, of the electrons alone, at long wavelengths"], "in_general": "Perturbation theory gives the electronic permittivity and, except in most magnets, the Born charges. Where it can't take the ground state's functional, another stands in. Harmonic vibrations give the ions' part. Against measurements, r²SCAN's electronic permittivity was typically 5% off (HSE06's 2%), at worst 31% high or 66% low, and the top frequency 3%. Across 120 crystals, r²SCAN's static permittivity was typically 4% off below 20, and 21% above. Our DFT code gives the electrons' response and force constants. A repeat uses VASP. Our own scripts take slopes where runs give only forces or Berry phases, impose symmetry and sum rules, find the modes, and apply Gonze and Lee's formulas.", "caveats": ["In our tests r²SCAN's ε∞ was 7% above measurement in GaAs, but 29% in Cu₂O, whose band edge has d states."]}, "notes": ["Our DFT code calculated the response to a field and the vibrations at Γ by perturbation theory in PBE+D3, for the relaxed crystal, in its magnetic order and averaged over that order's domains."], "caution": "Some of these results are doubtful; see the notes after them.", "structure": {"cell": {"a": 5.374}, "sites": [["Mn", "4a", 0, 0, 0], ["S", "4c", 0.25, 0.25, 0.25]], "relaxed_in": "PBE+D3", "starting_structure": "a measured one from the Crystallography Open Database"}, "values": {"electronic_permittivity": 11.26, "static_permittivity": 13.5, "refractive_index": 3.356, "birefringence": 0, "lowest_optical_vibration_at_Γ_in_cm⁻¹": 310, "highest_vibration_at_Γ_without_the_longitudinal_shift_in_cm⁻¹": 310, "highest_vibration_at_Γ_with_the_longitudinal_shift_in_cm⁻¹": 339}, "notes_on_the_results": {"notes": ["Electronic permittivity ε∞, with the ions held: 11.26. Well below the gap and above the vibrations, the mean gives a refractive index of 3.356. In PBE+D3, whose gaps are usually too narrow, the least direct gap is only 1.13 eV, so the index and the figures that follow from it may be too large. In our tests r²SCAN's ε∞ was 7% above measurement in GaAs, but 29% in Cu₂O, whose band edge has d states.", "Born charges in e, as means over directions: Mn +1.84, S −1.84.", "Static permittivity, with the ions free and the cell held: 13.5. The ions' part comes from the vibration at 310 cm⁻¹, whose kinetic energy is 63% S and 37% Mn.", "Optical vibrations at Γ, without the longitudinal shift, in cm⁻¹: 310* (×3). Those marked * are infrared-active. With the field that a long polar wave brings, the highest frequency in any direction is 339 cm⁻¹."], "on_the_method": {"caveats": ["In PBE+D3, whose gaps are usually too narrow, the least direct gap is only 1.13 eV, so the index and the figures that follow from it may be too large.", "D3's coefficients change steeply with this crystal's size, which may have given it a false cell, energy, modulus or magnetic order."]}}, "run_times": {"this_calculation": ["Our DFT code, PBE+D3 DFPT Γ-point phonons, permittivity and Born charges with their ground state (8 atoms, 147 k-points, 256-point k-mesh for the field's response in a reduced basis, spin-polarised): 1.9 min on 16 vCPUs (AMD EPYC)."]}}